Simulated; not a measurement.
{"formula": "NaCrGe2O6", "space_group": "C2/c", "property": "magnetocrystalline anisotropy and orbital moments", "method": {"name": "r²SCAN with spin–orbit coupling, in the projected form, by second variation", "program": "dft", "known_error": "On insulators with first-row d³ or high-spin d⁵ ions in our tests, it missed the measured anisotropy by up to 0.35 meV per magnetic atom. On eight of those in the DFT code, second variation missed by up to 0.13 meV, which was half of that crystal's measured value, and gave the wrong sign for one with a tiny anisotropy. r²SCAN has no unique form for spins that can tilt. On 60 random magnets with small cells, in the DFT code but with older PAW data and coarser k-meshes, the spin–orbit part in its multicollinear form, which we trust less, differed from the projected form's by a median of 21%, and had the other sign for 6. In the projected form, second variation came within 10% of self-consistent runs for 56 of the 58 of those that had both."}, "notes": ["These values belong to the calculated collinear order, which may well not be the real one, and another order would have others.", "The anisotropy is for 0 K, and includes the dipolar energy. We haven't tested the orbital moments against measurements.", "The remaining notes are on the crystal's structure and ground state.", "In our tests on oxides, the gap in r²SCAN with a U missed measured ones by 0.5 eV on average, and was about as often too wide as too narrow.", "r²SCAN+U can choose the wrong magnetic order, or give one to a crystal that really has none."], "caution": "Some of these results are doubtful; see the notes after them.", "values": {"anisotropy_constant_MJ_per_m3": 0.035, "anisotropy_energy_meV_per_magnetic_atom": 0.025, "easy_axis": "[0.05 0 1]", "hard_axis": "[1 0 0.37]", "direction_is_clear_of_the_known_error": false, "spin_magnetisation_T": 0.31, "orbital_moments_μB": {"spins along [0.05 0 1]": {"Cr": -0.027}, "spins along b": {"Cr": -0.027}}}, "structure": {"cell": {"a": 9.94, "b": 8.828, "c": 5.461, "beta": 107.35}, "sites": [["Na", "4e", 0, 0.1955, 0.25], ["Cr", "4e", 0, 0.588, 0.25], ["Ge", "8f", 0.2097, 0.0967, 0.772], ["O", "8f", 0.1055, 0.4176, 0.1285], ["O", "8f", 0.1369, 0.0167, 0.9975], ["O", "8f", 0.1394, 0.2739, 0.6849]], "relaxed_in": "r²SCAN+U (U = 1 eV on Cr)", "starting_structure": "a measured one from the Crystallography Open Database"}, "measured": ["The measured direction of the moments is along the 5.46 Å axis, below 6 K, by neutron diffraction, on a powder (Nénert et al., Physical Review B, 2009).", "A measured direction is that of the real order, which may not be the calculated one, and can change with temperature."], "ground_state": {"method": "r²SCAN+U", "program": "dft", "energy_above_hull_meV_per_atom": 0, "magnetic_order": "ferromagnetic", "kind_of_order_is_decided_in_this_method": false}, "notes_on_the_results": {"notes": ["Spin–orbit coupling is added to the collinear state by second variation. In r²SCAN the spin moments within atomic spheres are Cr 2.41 μB. This calculation leaves out the U, so its moments and gap differ from the ground state's. Without spin–orbit coupling, and on a rough k-mesh, the gap is about 2.7 eV.", "The easiest direction comes out as [0.05 0 1]. Spins along b cost 0.0247 meV per magnetic atom more, and along [1 0 0.37], the hardest, 0.0436. The barrier between the first two is K = 0.0346 MJ/m³. K is less than semilocal functionals usually miss by in an insulator, so which direction is easier isn't settled.", "In meV per magnetic atom, the energy along b less that along [0.05 0 1] is made of −0.0001 from spin–orbit coupling in second variation and +0.0248 from the dipolar fields between the atoms (without a sample's shape). Half the change in each element's spin–orbit energy is Na +0.0000, Cr −0.0097, Ge +0.0081, O +0.0016. That splits what two elements cause together equally between them, and would add up to the first part if second order were exact.", "Orbital moments are means over a site's atoms, projected on orthogonalised (Löwdin) atomic orbitals, in second variation, and positive where parallel to the atom's spin.", "The anisotropy field 2|K|/M would be 0.285 T and the hardness 0.68, but no field, magnetic hardness or energy product is given as a value, since K's sign isn't settled.", "The elements' parts nearly cancel, so second variation may be far off a self-consistent result.", "The dipolar part is summed over the spin density of the run without spin–orbit coupling. It leaves out each atom's field on itself, taking an atom to be all the points that lie nearest to it. With touching spheres as the atoms, it would be +0.0221 meV per magnetic atom, in place of +0.0248.", "In its projected form, r²SCAN sees the spin density only along the direction that is being tested, so a tilt of the spins away from that direction has no exchange field.", "The finest k-mesh has 360 points, with a smearing of 0.05 eV. The directions are compared by their free energies at that smearing. The PAW data and the cutoff, of 594 eV, are the defaults of the DFT code.", "The remaining notes are on the crystal's structure and ground state.", "The magnetic order is undecided, since the lowest states are too close to rank with confidence.", "The gap depends on the order: in r²SCAN+U and on the same k-points, another state, with opposed spins and no net moment, has a gap that is 0.12 eV wider."]}, "run_times": {"this_property": ["r²SCAN single point (20 atoms, 45 k-points, spin-polarised): 38 s on 4 vCPUs (Intel Xeon).", "NumPy and SciPy, dipolar sum over the spin density: 22 s on 4 vCPUs (Intel Xeon).", "r²SCAN single point with force-theorem magnetic anisotropy, continued from the converged state (20 atoms, 45 k-points, 360-point k-mesh for the non-self-consistent bands, spin-polarised): 4.6 min on 4 vCPUs (Intel Xeon).", "Together these used 23 vCPU-minutes."]}}